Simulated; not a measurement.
{"formula": "LaOCl", "space_group": "P4/nmm", "property": "lattice thermal conductivity", "of": {"temperature_K": 300}, "method": {"name": "the phonons' Boltzmann equation with three-phonon, four-phonon and isotope scattering, and wave-like tunnelling between branches, on forces from r²SCAN", "program": "The DFT code, phono3py 4.13 and FourPhonon 1.3, with our own scripts for the force constants", "known_error": "In our test of r²SCAN near 300 K on 44 crystals that are bonded in three dimensions, it lay typically 13% above single crystals' measured values and 50% above polycrystals', and one in ten was off by a factor of 2."}, "notes": ["The conductivity is a mean over directions, for the perfect lattice as it is at 0 K, whether or not that survives to this temperature.", "The force constants were fitted to the forces in 108 randomly displaced supercells, with Born charges found by perturbation theory with r²SCAN.", "The strongest bonds set the cubic forces' share, which says little of a loosely held atom.", "The carriers' medians are weighted by the heat that each mode carries, and that of the free path needn't be the product of the other two. These medians follow whichever modes still carry the heat, so more scattering can raise them.", "The carriers' speed along a direction is only its part that way, and the figures that name no direction are of the mean.", "Branches are counted from the lowest at each wavevector.", "The phonons' mesh has 2,025 wavevectors, and a listed mode's share of the heat is that of all its equivalent wavevectors together. The modes nearest Γ also stand for the longer waves that the mesh misses, so their shares, and those of the lowest frequencies, depend on the mesh.", "Tunnelling between branches is in the conductivity, and is left out of the shares of the heat and of the medians.", "Wavevectors q are in the reciprocal axes of the conventional cell.", "The remaining notes are on the crystal's structure and ground state.", "The gap in r²SCAN is typically 20 to 30% too narrow, by our tests."], "structure": {"origin_choice": 2, "cell": {"a": 4.119, "c": 6.947}, "sites": [["La", "2c", 0.25, 0.25, 0.1744], ["O", "2a", 0.75, 0.25, 0], ["Cl", "2c", 0.25, 0.25, 0.6317]], "relaxed_in": "r²SCAN", "starting_structure": "a measured one from the Crystallography Open Database"}, "values": {"conductivity_W_per_m_K": 5.3, "conductivity_by_axis_W_per_m_K": {"a": 6.9, "b": 6.9, "c": 2.1}, "isotopically_pure_conductivity_W_per_m_K": 5.4, "conductivity_in_100_nm_grains_W_per_m_K": 4.1, "conductivity_by_axis_within_one_100_nm_grain_W_per_m_K": {"a": 5.4, "b": 5.4, "c": 1.5}, "frequency_below_which_heat_is_carried_in_100_nm_grains_cm-1": {"50%": 92, "90%": 352}, "percent_of_heat_by_the_lowest_three_branches_in_100_nm_grains": 61, "lattice_thermal_diffusivity_mm2_per_s": 2.8, "isochoric_heat_capacity_MJ_per_m3_K": 1.88, "heat_carriers": {"median_free_path_nm": 13, "median_speed_km_per_s": 2.5, "median_lifetime_ps": 6.0, "percent_of_heat_capacity_that_carries_half_the_heat": 4.6}, "heat_carriers_along_the_best_direction": {"median_speed_km_per_s": 2.1, "median_lifetime_ps": 5.7, "percent_of_heat_capacity_that_carries_half_the_heat": 3.0}, "heat_carriers_along_the_worst_direction": {"median_speed_km_per_s": 1.6, "median_lifetime_ps": 9.8, "percent_of_heat_capacity_that_carries_half_the_heat": 0.55}, "frequency_below_which_heat_is_carried_cm-1": {"50%": 79, "90%": 341}, "percent_of_heat_by_frequency_cm-1": {"0 to 50": 30, "50 to 100": 35, "100 to 150": 13, "150 to 200": 6, "200 to 250": 0, "250 to 300": 1, "300 to 350": 7, "350 to 400": 5, "over 400": 3}, "percent_of_heat_by_branch": {"1": 21, "2": 25, "3": 23, "4": 1, "5": 2, "6": 2, "7 to 18": 25}, "modes_that_carry_the_most_heat": [{"branch": 3, "at": "q = (1/15, 0, 0)", "equivalent_wavevectors": 4, "frequency_cm-1": 27, "speed_km_per_s": 5.0, "lifetime_ps": 68, "percent_of_heat": 4.2}, {"branch": 2, "at": "q = (1/15, 1/15, 0)", "equivalent_wavevectors": 4, "frequency_cm-1": 22, "speed_km_per_s": 2.9, "lifetime_ps": 110, "percent_of_heat": 2.0}, {"branch": 1, "at": "q = (1/15, 0, 1/9)", "equivalent_wavevectors": 8, "frequency_cm-1": 18, "speed_km_per_s": 2.3, "lifetime_ps": 78, "percent_of_heat": 1.7}, {"branch": 3, "at": "q = (1/15, 0, 1/9)", "equivalent_wavevectors": 8, "frequency_cm-1": 35, "speed_km_per_s": 4.6, "lifetime_ps": 19, "percent_of_heat": 1.7}, {"branch": 3, "at": "q = (1/15, 1/15, 1/9)", "equivalent_wavevectors": 8, "frequency_cm-1": 45, "speed_km_per_s": 4.7, "lifetime_ps": 14, "percent_of_heat": 1.2}, {"branch": 3, "at": "q = (0, 0, 1/9)", "equivalent_wavevectors": 2, "frequency_cm-1": 22, "speed_km_per_s": 4.1, "lifetime_ps": 59, "percent_of_heat": 1.2}, {"branch": 3, "at": "q = (1/15, 1/15, 0)", "equivalent_wavevectors": 4, "frequency_cm-1": 40, "speed_km_per_s": 5.0, "lifetime_ps": 22, "percent_of_heat": 1.2}, {"branch": 2, "at": "q = (1/15, 1/15, 1/9)", "equivalent_wavevectors": 8, "frequency_cm-1": 26, "speed_km_per_s": 2.8, "lifetime_ps": 39, "percent_of_heat": 1.1}], "heat_capacity_weighted_anharmonic_linewidth_percent_of_frequency": 1.9, "cubic_forces_at_classical_thermal_displacements_percent_of_harmonic": 13, "four_phonon_percent_of_heat_carrying_phonons_scattering": 9, "tunnelling_percent_of_conductivity": 3}, "ground_state": {"method": "r²SCAN", "program": "dft", "energy_above_hull_meV_per_atom": 0, "magnetic_order": "none"}, "notes_on_the_results": {"notes": ["The conductivity would be 12% higher without four-phonon scattering, and 2% lower in the relaxation-time approximation.", "Our own correction for the longest sound waves, which phono3py's mesh samples poorly, gives 7% of the conductivity.", "The grains' walls are taken to scatter every phonon. The conductivity in grains includes 0.14 W/(m K) of tunnelling, which was calculated again with the walls' scattering added to the modes' widths. The values by axis within one grain include tunnelling.", "By the fitted force constants, the lowest optical mode at Γ is 115 cm⁻¹, moving the atoms mostly perpendicular to c, with 81% of its kinetic energy on Cl and 19% on La; and the lowest mode of the waves that double the cell, at Z, is 42 cm⁻¹, moving the atoms mostly perpendicular to c, with 88% of its kinetic energy on La. A mode can be low because its atoms are heavy, so these shares needn't show which atom is held most loosely.", "A separate calculation of its harmonic spectrum, by frozen waves, found no imaginary mode at its own wavevectors."]}, "run_times": {"this_property": ["Drawing of randomly displaced supercells: 1 s on 4 vCPUs (Intel Xeon).", "r²SCAN single point, 112 runs: from 7 s (18 atoms, 9 k-points) to 27 s (30 atoms, 12 k-points) on 4 vCPUs (AMD EPYC), summing to 27 min.", "r²SCAN DFPT permittivity and Born charges with their ground state (6 atoms, 72 k-points, further k-points of its own for the field's response): 13 s on 4 vCPUs (AMD EPYC).", "phono3py and FourPhonon, phonon Boltzmann transport with three-phonon scattering and randomly sampled four-phonon processes, after a fit of force constants to given forces (6 atoms, 2,025 three-phonon q-points): 4.2 min on 16 vCPUs (AMD EPYC).", "Together these used 3.0 vCPU-hours."]}}